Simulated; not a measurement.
{"material": "Hf0.5Zr0.5O2 with Fe on 12.5% of the cation sites and compensating vacancies on 3.12% of the O sites, stress-free", "series": ["Hf0.5Zr0.5O2 with 4 X on cation sites and 2 anion vacancies, in a cell of 32 formula units, stress-free: the element X changes", "Hf0.5Zr0.5O2 with 2n Fe on cation sites and n anion vacancies, in a cell of 32 formula units, stress-free: the number n changes", "Fluorite oxides with 4 Fe on cation sites and 2 anion vacancies, in a cell of 32 formula units, stress-free: the host changes"], "method": "Plane-wave PAW DFT in our DFT code, with static nuclei, in a neutral periodic cell of 32 formula units, Hf14Zr14Fe4O62. Structures were searched with the learned potential PET-MAD, which also proposed the steps, and relaxed on r²SCAN+rVV10's forces at the k-point (¼, ¼, ¼). Values in r²SCAN, PBEsol and LDA are each relaxed again in that functional, on its own lattice, and HSE06's are single points on the r²SCAN+rVV10 structures. Energies, gaps and charges are taken on four k-points that include Γ, after a search for lower electronic states, which also tries spin in the main method, and in the others if the gap is narrow. A gap is between the last filled and the first empty level there, a defect's included. The smooth cutoff is centred at 570 eV, or 510 eV in HSE06. The cell's edges are free and its angles held. The polar phase's long axis is a, its polar and spacer layers alternate along b, and its polar axis is c. Space groups are those of the pure oxides. The starting state was tested for a plateau by relaxing its atoms further, towards 0.001 eV/Å, and then its cell if they moved, and any fall of over 0.5 meV per formula unit was kept. The reversed states and any minimum on a route weren't tested so. The cations are in one fixed quasi-random arrangement. The moments of Fe start high and parallel, and there is no Hubbard U. The search for lower states seldom changes that order, though opposed moments can lie lower, and by unlike amounts in different structures. Coordinations are Hoppe's effective ones, with their weighted bond lengths. The dopants' and vacancies' sites aren't searched again in the reversed state, so it can differ in energy. Uniform reversal is a climbing elastic band on which the rows of anions along c are held in step, as is the ions' net shift along a and b. The atoms are otherwise free. A barrier is its top over the starting state. That top wasn't tested for a second unstable direction, so a lower way may lie beside it. The polarisation is half the charge that a reversal moves along c, by Berry phases. Those phases, and the images' and the reversed state's energies, are at (¼, ¼, ¼). The steepest slope is the field along c at which the band's own path would run downhill throughout. Nothing is relaxed in a field, so it only estimates the intrinsic coercive field. Real films switch by nuclei and moving walls, at lower fields. The free path holds no atoms, and its barrier depends on the cell's size. It was searched with PET-MAD, on which its way between the saddles rests. The other methods have only the saddle that is highest in the main one.", "known_errors": ["The checks against measurements give mean differences, for r²SCAN+rVV10 unless another method is named. Our marks were set beforehand. A value's is in brackets, and changes between compositions or stresses have to be within 50% of their size, with 80% going the right way.", "The polarisation by the tetragonal route, against spontaneous ones inferred from Y-doped HfO2 films: 12% off on 3 values (mark 20%). This met our marks.", "That polarisation, against √3 times the remanent one of (111) HfO2 films with Ce, Y or Zr: 2.1 times as large on 5 values (mark 20%); the changes are 46% off; 2 of 2 go the right way. This missed our marks. A remanent value counts only the part of a film that is polar and switches.", "The steepest slope of a uniform reversal's energy against its polarisation, on the route where it's least, against the coercive fields along c of (111) HfO2 films with Ce, Y or Zr: 7.7 times as large on 5 values (mark 50%). This missed our marks. Films switch by nuclei and moving walls.", "Barriers have no measured values. Other dopants weren't checked, nor the effects of vacancies or strain.", "VASP's r²SCAN+rVV10 differs by 4% on 22 barriers (of 74 meV per formula unit on average).", "In undoped crystals, on 24 barriers (of 106 meV per formula unit on average), the differences from the RPA are 5% for r²SCAN+rVV10, 7% for r²SCAN, 5% for PBEsol, 9% for LDA and 12% for HSE06.", "The free path is searched twice, the second time harder, and the lower sound one is kept. ", "Our DFT code warns that the Berry phases' mesh is coarse, but 2×2×4 k-points changed 15 polarisations by 0.3% at most.", "Another quasi-random arrangement of the dopants changed 48 uniform barriers by 11% on average, and 37 meV per formula unit at most."], "doubts": ["Some of these results are doubtful; see the notes after them."], "starting_state": {"r²SCAN+rVV10": {"a_b_c_A": [5.244, 5.02, 5.062], "volume_per_cation_site_A3": 33.31, "by_element": {"Fe": {"coordination": 5.1, "bond_A": 2.002, "bader_charge_e": 1.87}, "Hf": {"coordination": 6.5, "bond_A": 2.12, "bader_charge_e": 2.72}, "Zr": {"coordination": 6.5, "bond_A": 2.133, "bader_charge_e": 2.68}, "O": {"coordination": 3.3, "bond_A": 2.111, "bader_charge_e": -1.34}}, "mean_anion_shifts_from_fluorite_A": {"tetragonal_along_a": 0.358, "polar_along_c": 0.257, "antipolar_along_c": 0.285}, "moment_muB": 20.0}, "gap_eV": {"r²SCAN+rVV10": 1.67, "HSE06": 3.61}}, "uniform_reversal": {"by the tetragonal structure": {"motion": "The threefold oxygens go back through their fluorite sites, and the same layers end polar.", "barrier_meV_per_formula_unit": {"r²SCAN+rVV10": 73.6, "r²SCAN": 69.6, "PBEsol": 68.8, "LDA": 69.4, "HSE06": 73.0}, "polarisation_uC_per_cm2": {"r²SCAN+rVV10": 42.7, "r²SCAN": 38.8, "PBEsol": 43.0, "LDA": 45.9}, "steepest_slope_as_a_field_there_and_back_MV_per_cm": {"LDA": [10.8, 3.9]}, "reversed_state's_energy_meV_per_formula_unit": {"r²SCAN+rVV10": 61.8, "r²SCAN": 61.1, "PBEsol": 59.7, "LDA": 61.0}, "no_field": "In r²SCAN+rVV10, r²SCAN and PBEsol the band takes another way, or is too irregular for one.", "r²SCAN+rVV10": {"band": "It began as a straight one by the undistorted tetragonal structure, since a band by way of the relaxed tetragonal minimum was higher.", "anions'_mean_travel_against_the_cations_A": 0.472, "effective_charge_of_an_anion_over_that_travel_e": -1.94, "images": {"charge_switched_uC_per_cm2": [0.0, 5.4, 11.3, 18.4, 26.5, 35.8, 45.0, 40.6, 53.3, 66.7, 73.0, 79.4, 85.4], "energy_meV_per_formula_unit": [0.0, 5.5, 19.3, 37.1, 50.9, 57.4, 60.1, 59.4, 65.8, 73.8, 71.3, 65.2, 61.8], "largest_force_left_eV_per_A": 0.08}}, "top": {"r²SCAN+rVV10": {"a_b_c_A": [5.232, 5.047, 5.048], "volume_per_cation_site_A3": 33.33, "by_element": {"Fe": {"coordination": 5.0, "bond_A": 2.008, "bader_charge_e": 1.88}, "Hf": {"coordination": 6.4, "bond_A": 2.125, "bader_charge_e": 2.73}, "Zr": {"coordination": 6.1, "bond_A": 2.118, "bader_charge_e": 2.67}, "O": {"coordination": 3.2, "bond_A": 2.109, "bader_charge_e": -1.34}}, "mean_anion_shifts_from_fluorite_A": {"tetragonal_along_a": 0.315, "polar_along_c": -0.107, "antipolar_along_c": -0.115}, "moment_muB": 20.0}, "gap_eV": {"r²SCAN+rVV10": 1.88, "HSE06": 3.74}}}, "with the layers changing roles": {"motion": "The spacer layers turn polar as the polar ones turn into spacers. Halfway is the Pbcn structure, or the tetragonal one where the antipolar shift vanishes.", "barrier_meV_per_formula_unit": {"r²SCAN+rVV10": 70.7, "r²SCAN": 70.2, "PBEsol": 67.6, "LDA": 65.1, "HSE06": 72.1}, "polarisation_uC_per_cm2": {"r²SCAN+rVV10": 44.5, "r²SCAN": 42.1, "PBEsol": 45.3, "LDA": 47.6}, "steepest_slope_as_a_field_there_and_back_MV_per_cm": {"r²SCAN+rVV10": [13.1, 8.9], "r²SCAN": [14.7, 8.9], "PBEsol": [12.0, 8.7], "LDA": [10.5, 8.0]}, "reversed_state's_energy_meV_per_formula_unit": {"r²SCAN+rVV10": 44.6, "r²SCAN": 44.9, "PBEsol": 42.8, "LDA": 44.2}, "antipolar_shift_near_halfway_A": {"r²SCAN+rVV10": 0.01, "r²SCAN": 0.01, "PBEsol": 0.01, "LDA": 0.01}, "r²SCAN+rVV10": {"anions'_mean_travel_against_the_cations_A": 0.492, "effective_charge_of_an_anion_over_that_travel_e": -1.94, "images": {"charge_switched_uC_per_cm2": [0.0, 5.5, 10.5, 16.0, 22.4, 29.2, 35.7, 42.6, 54.5, 66.5, 75.3, 82.7, 89.1], "energy_meV_per_formula_unit": [0.0, 5.2, 15.5, 30.2, 46.4, 58.4, 62.8, 60.7, 64.7, 70.8, 64.8, 51.7, 44.6], "largest_force_left_eV_per_A": 0.06}}, "top": {"r²SCAN+rVV10": {"a_b_c_A": [5.222, 5.043, 5.051], "volume_per_cation_site_A3": 33.25, "by_element": {"Fe": {"coordination": 5.0, "bond_A": 2.003, "bader_charge_e": 1.88}, "Hf": {"coordination": 6.2, "bond_A": 2.116, "bader_charge_e": 2.73}, "Zr": {"coordination": 6.2, "bond_A": 2.128, "bader_charge_e": 2.67}, "O": {"coordination": 3.2, "bond_A": 2.109, "bader_charge_e": -1.34}}, "mean_anion_shifts_from_fluorite_A": {"tetragonal_along_a": 0.308, "polar_along_c": -0.103, "antipolar_along_c": 0.114}, "moment_muB": 20.0}, "gap_eV": {"r²SCAN+rVV10": 1.99, "HSE06": 3.85}}}, "across the cation planes": {"motion": "The threefold oxygens go on through a plane of cations, by the Pbcm structure. That moves charge the opposite way to the other two routes.", "barrier_meV_per_formula_unit": {"r²SCAN+rVV10": 129.4, "r²SCAN": 140.2, "PBEsol": 123.1, "LDA": 120.3, "HSE06": 155.6}, "polarisation_uC_per_cm2": {"r²SCAN+rVV10": 72.6, "r²SCAN": 73.9, "PBEsol": 71.9}, "no_polarisation": {"LDA": "The gap falls under 0.15 eV on this route."}, "steepest_slope_as_a_field_there_and_back_MV_per_cm": {"r²SCAN+rVV10": [14.9, 12.6], "r²SCAN": [16.2, 13.6], "PBEsol": [15.0, 13.0]}, "reversed_state's_energy_meV_per_formula_unit": {"r²SCAN+rVV10": 20.0, "r²SCAN": 19.1, "PBEsol": 16.6, "LDA": 18.5}, "r²SCAN+rVV10": {"anions'_mean_travel_against_the_cations_A": 0.771, "effective_charge_of_an_anion_over_that_travel_e": -2.02, "images": {"charge_switched_uC_per_cm2": [0.0, 9.3, 22.8, 38.9, 58.1, 81.0, 96.7, 111.4, 124.8, 136.4, 145.1], "energy_meV_per_formula_unit": [0.0, 10.7, 48.1, 94.6, 122.7, 129.6, 118.5, 86.9, 53.7, 30.6, 20.0], "largest_force_left_eV_per_A": 0.04}}, "top": {"r²SCAN+rVV10": {"a_b_c_A": [5.23, 4.946, 5.046], "volume_per_cation_site_A3": 32.63, "by_element": {"Fe": {"coordination": 4.9, "bond_A": 2.001, "bader_charge_e": 1.84}, "Hf": {"coordination": 6.5, "bond_A": 2.128, "bader_charge_e": 2.72}, "Zr": {"coordination": 6.1, "bond_A": 2.119, "bader_charge_e": 2.66}, "O": {"coordination": 3.1, "bond_A": 2.098, "bader_charge_e": -1.33}}, "mean_anion_shifts_from_fluorite_A": {"tetragonal_along_a": 0.353, "polar_along_c": 0.682, "antipolar_along_c": 0.666}, "moment_muB": 20.0}, "gap_eV": {"r²SCAN+rVV10": 1.63, "HSE06": 3.58}}}}, "easiest_uniform_route": {"r²SCAN+rVV10": "with the layers changing roles", "r²SCAN": "by the tetragonal structure or with the layers changing roles (within 2 meV)", "PBEsol": "with the layers changing roles or by the tetragonal structure (within 2 meV)", "LDA": "with the layers changing roles", "HSE06": "with the layers changing roles or by the tetragonal structure (within 2 meV)"}, "lowest_free_path_found": {"search": "PET-MAD relaxed 14 paths, towards 3 reversed states. The one that was kept, by its r²SCAN+rVV10 top, began as the route by the tetragonal structure, taken as a moving front. It has 1 high summit in PET-MAD, of which r²SCAN+rVV10 refined 1.", "barrier_meV_per_formula_unit": null}, "changes": {"from": "Hf0.5Zr0.5O2, stress-free", "the barrier to uniform reversal by the tetragonal structure, in meV per formula unit": {"r²SCAN+rVV10": 11.4, "r²SCAN": 8.5, "PBEsol": 9.6, "LDA": 12.5, "HSE06": 13.6, "methods_agree_on_the_sign": "yes"}, "the barrier to uniform reversal with the layers changing roles, in meV per formula unit": "Not compared, as the two cases' bands pass by different structures halfway.", "the barrier to uniform reversal across the cation planes, in meV per formula unit": {"r²SCAN+rVV10": -18.8, "r²SCAN": -21.6, "PBEsol": -29.3, "LDA": -28.0, "HSE06": -25.9, "methods_agree_on_the_sign": "yes"}, "the polarisation that reverses by the tetragonal structure, in μC/cm²": {"r²SCAN+rVV10": -11.1, "r²SCAN": -13.2, "PBEsol": -11.5, "LDA": -10.8, "methods_agree_on_the_sign": "yes"}, "the polarisation that reverses across the cation planes, in μC/cm²": {"r²SCAN+rVV10": 5.3, "r²SCAN": 5.4, "PBEsol": 4.9, "methods_agree_on_the_sign": "yes among these, but there is no value in LDA"}}, "r²SCAN+rVV10_structure_at_the_top_with_the_layers_changing_roles": {"cell_A": [[10.444, 0.0, 0.0], [0.0, 10.086, 0.0], [0.0, 0.0, 10.102]], "fractional_positions": {"Fe": "0.0099 0.0085 0.0239; 0.2478 0.4972 0.2824; 0.5176 0.4967 0.5217; 0.4931 0.7166 0.7438", "Hf": "0.0010 0.0026 0.5214; 0.9934 0.2547 0.7725; 0.0007 0.5048 0.5137; 0.9907 0.7621 0.2692; 0.2541 0.2745 0.5183; 0.2524 0.7498 0.5118; 0.4906 0.2633 0.2891; 0.4911 0.2588 0.7759; 0.5142 0.4950 0.0286; 0.4905 0.7513 0.2774; 0.7455 0.9971 0.7823; 0.7576 0.2514 0.0221; 0.7500 0.2495 0.5293; 0.7572 0.7596 0.0279", "Zr": "0.9881 0.2505 0.2705; 0.0110 0.4930 0.0287; 0.9826 0.7506 0.7664; 0.2478 0.0071 0.2694; 0.2472 0.0245 0.7443; 0.2592 0.2591 0.0323; 0.2419 0.5133 0.7650; 0.2536 0.7331 0.0387; 0.5140 0.0102 0.0323; 0.5071 0.9876 0.5357; 0.7394 0.9942 0.2797; 0.7433 0.4950 0.2756; 0.7412 0.5004 0.7735; 0.7492 0.7495 0.5265", "O": "0.1627 0.1072 0.1220; 0.0861 0.1138 0.3735; 0.1506 0.1363 0.6193; 0.0926 0.0999 0.8702; 0.1025 0.3518 0.1412; 0.1432 0.3831 0.3967; 0.0964 0.3883 0.6496; 0.1521 0.3753 0.8962; 0.1700 0.5892 0.1328; 0.0879 0.6293 0.3831; 0.1440 0.6332 0.6323; 0.0959 0.6391 0.8914; 0.1024 0.8577 0.1179; 0.1447 0.8756 0.3911; 0.1002 0.8893 0.6631; 0.4126 0.1451 0.1409; 0.3331 0.1502 0.3807; 0.4007 0.1280 0.6409; 0.3498 0.1066 0.8972; 0.3553 0.3909 0.1584; 0.3988 0.3914 0.4146; 0.3404 0.3673 0.6684; 0.3990 0.3825 0.9054; 0.4191 0.6462 0.1182; 0.3309 0.6477 0.3616; 0.3939 0.6138 0.6199; 0.3350 0.6846 0.8633; 0.3549 0.8894 0.1313; 0.3935 0.8847 0.4001; 0.3508 0.8739 0.6563; 0.6629 0.1096 0.1281; 0.5825 0.1109 0.3843; 0.6589 0.1022 0.6313; 0.5951 0.1232 0.8827; 0.6056 0.3624 0.1488; 0.6478 0.3631 0.3951; 0.5963 0.3601 0.6429; 0.6485 0.3717 0.8988; 0.6668 0.6088 0.1224; 0.5861 0.6089 0.3760; 0.6498 0.6061 0.6246; 0.5784 0.6092 0.8700; 0.6021 0.8671 0.1528; 0.6405 0.8651 0.4012; 0.5991 0.8530 0.6547; 0.6468 0.8811 0.9096; 0.9104 0.1340 0.1222; 0.8363 0.1367 0.3822; 0.9082 0.1388 0.6283; 0.8392 0.1493 0.8703; 0.8549 0.3817 0.1451; 0.8937 0.3827 0.3970; 0.8469 0.3772 0.6492; 0.9010 0.3894 0.8948; 0.9167 0.6382 0.1282; 0.8403 0.6381 0.3796; 0.8961 0.6306 0.6324; 0.8323 0.6484 0.8758; 0.8498 0.8780 0.1569; 0.8936 0.8838 0.4005; 0.8487 0.8810 0.6481; 0.9102 0.8912 0.9008"}}, "notes_on_the_results": {"doubts": ["In images of the route with the layers changing roles, our DFT code warned of lower_energy_magnetic_state.", "On the route across the cation planes, in r²SCAN+rVV10, r²SCAN, PBEsol and LDA, an atom ends on another site than its own, as when it fills a vacancy. That hop is part of the route's energies and of the charge that it moves.", "In images of the route across the cation planes, our DFT code warned of lower_energy_magnetic_state.", "The structure found as the free path's top lies no higher than an end of its path in r²SCAN+rVV10 (30.9 meV per formula unit), so no barrier is given.", "r²SCAN+rVV10 found no saddle near the free path's top, which was only relaxed across PET-MAD's path, and wasn't relaxed in other functionals.", "The free path's top lies at 1.07 eV a cell in PET-MAD and 1.00 in r²SCAN+rVV10, where an atom has moved 0.88 Å from the path. So the search is a poor guide here, and it wasn't tested that this saddle still joins the two states."]}, "run_times": ["tighter r²SCAN+rVV10 relaxations of the phases in our DFT code, 12 runs (94 atoms): 88 to 341 s each on 8 vCPUs (AMD EPYC, Intel Xeon).", "one route's r²SCAN+rVV10 relaxations and elastic bands in our DFT code, with starts and steps from PET-MAD, 4 runs (94 atoms): 1,515 to 3,971 s each on 8 vCPUs (AMD EPYC, Intel Xeon).", "a search for paths with PET-MAD, and its r²SCAN+rVV10 saddles in our DFT code, 4 runs (94 atoms): 1,748 to 6,991 s each on 16 vCPUs (AMD EPYC).", "r²SCAN+rVV10 single points in our DFT code, with a search for lower electronic states and Bader charges (94 atoms): 3,300 s on 8 vCPUs (Intel Xeon).", "the phases, bands and saddle relaxed again in r²SCAN, in our DFT code, with steps from PET-MAD (94 atoms): 7,700 s on 8 vCPUs (Intel Xeon).", "tighter r²SCAN relaxations of the phases in our DFT code (94 atoms): 372 s on 8 vCPUs (AMD EPYC).", "r²SCAN single points in our DFT code, with a search for lower electronic states (94 atoms): 3,032 s on 8 vCPUs (Intel Xeon).", "the phases, bands and saddle relaxed again in PBEsol, in our DFT code, with steps from PET-MAD (94 atoms): 2,161 s on 8 vCPUs (AMD EPYC).", "tighter PBEsol relaxations of the phases in our DFT code (94 atoms): 450 s on 8 vCPUs (Intel Xeon).", "PBEsol single points in our DFT code, with a search for lower electronic states (94 atoms): 1,294 s on 8 vCPUs (Intel Xeon).", "the phases, bands and saddle relaxed again in LDA, in our DFT code, with steps from PET-MAD (94 atoms): 2,816 s on 8 vCPUs (Intel Xeon).", "tighter LDA relaxations of the phases in our DFT code (94 atoms): 418 s on 8 vCPUs (Intel Xeon).", "LDA single points in our DFT code, with a search for lower electronic states (94 atoms): 949 s on 8 vCPUs (AMD EPYC).", "HSE06 single points in our DFT code, with a search for lower electronic states (94 atoms): 12,319 s on 16 vCPUs (Intel Xeon).", "r²SCAN+rVV10 single points in our DFT code, with a search for lower electronic states and Berry phases (94 atoms): 6,627 s on 16 vCPUs (Intel Xeon).", "r²SCAN single points in our DFT code, with a search for lower electronic states and Berry phases (94 atoms): 6,143 s on 8 vCPUs (AMD EPYC).", "PBEsol single points in our DFT code, with a search for lower electronic states and Berry phases (94 atoms): 3,923 s on 8 vCPUs (Intel Xeon).", "LDA single points in our DFT code, with a search for lower electronic states and Berry phases (94 atoms): 7,733 s on 8 vCPUs (Intel Xeon).", "r²SCAN+rVV10 single points in our DFT code, with a search for lower electronic states, 2 runs (94 atoms): 521 to 1,466 s each on 16 vCPUs (Intel Xeon)."]}